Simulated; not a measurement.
{"formula": "EuNi2B2C", "space_group": "I4/mmm", "property": "Bader charges", "method": {"name": "r²SCAN, with Bader's analysis of the density", "program": "our DFT code", "known_error": "In our tests on over 100 crystals, our DFT code's and VASP's mean charges of an element differed by 0.01 e in the median, and by about 0.3 e at most, in perchlorates, where our DFT code's match a calculation with all the electrons."}, "notes": ["A Bader charge is not an oxidation state: in a salt it's usually smaller, and in an alloy it also counts how the atoms share the space.", "Our own script averages the atoms' charges, and gives any maximum of the density on a bond between two like atoms of a non-metal or metalloid to those atoms.", "Electrons between the atoms, as in an electride, count as an atom's unless the density has a maximum there.", "The remaining notes are on the crystal's structure and ground state.", "r²SCAN puts Eu's filled 4f levels too high, which narrows the gap of a compound of divalent Eu or closes it, and its volume can be 5% too small. It also binds trivalent Eu too weakly, by about 0.6 eV for each Eu atom beyond its usual error, in our test against measurement.", "r²SCAN can choose the wrong magnetic order in a metal."], "caution": "The crystal's structure or ground state is in some doubt; see the notes after the results.", "values": {"mean_charges_e": {"Eu": 1.49, "Ni": -0.09, "B": 0.51, "C": -2.33}, "mean_basin_volumes_Å3": {"Eu": 15.8, "Ni": 12.0, "B": 6.6, "C": 13.8}}, "structure": {"cell": {"a": 3.652, "c": 10.009}, "sites": [["Eu", "2a", 0, 0, 0], ["Ni", "4d", 0, 0.5, 0.25], ["B", "4e", 0, 0, 0.3518], ["C", "2b", 0, 0, 0.5]], "relaxed_in": "r²SCAN", "starting_structure": "a calculated one from the Materials Project"}, "ground_state": {"method": "r²SCAN", "program": "our DFT code", "energy_above_hull_meV_per_atom": 0, "magnetic_order": "antiferromagnetic", "kind_of_order_is_decided_in_this_method": false}, "notes_on_the_results": {"notes": ["The remaining notes are on the crystal's structure and ground state.", "The magnetic order is undecided, since the lowest states are too close to rank with confidence."]}, "run_times": {"this_property": ["Our DFT code, r²SCAN single point with Bader charges (12 atoms, 800 k-points, spin-polarised): 22 s on 16 vCPUs (AMD EPYC)."]}}